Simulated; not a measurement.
{"title": "The binding of Si–O pairs in Ru", "host": {"structure": "hexagonal close-packed", "space_group": "P6_3/mmc (194)", "sites_in_the_supercell": 96, "its_shortest_side_Å": 10.8}, "method": "Plane-wave PAW DFT in VASP 6.6.1, at 0 K and with no zero-point energy, in one periodic supercell of the ideal crystal. The learned potential PET-MAD proposed starts, and r²SCAN relaxed them. PBEsol and RPBE are single points on those structures, scaled to each one's own volume, and might themselves prefer others. All three share r²SCAN's corrections for a denser k-mesh and for elastic images. Relaxations were at a fixed lattice, at 420 eV on a 3×3×2 shifted mesh. The pairs' began shaken, and any symmetry that they nearly ended with was then made exact. The guests' values are from final single points at 500 eV, on a 4×4×4 shifted mesh, with Gaussian smearing of 0.2 eV extrapolated to none. The denser mesh is 6×6×6 shifted, with r²SCAN's density held, so VASP warns of its stress and forces, which aren't used. The ratios of the host's axes are r²SCAN's in our DFT code, another code. The potential relaxed 42 placings of the pair, and r²SCAN 5 of those: the nearest few, and the potential's lowest. So a lower form, or a bound one further apart, can have been missed. Of the forms that the potential's lowest led to, 2 lay over 0.12 eV above r²SCAN's lowest at the relaxations' settings, and went no further. Sites are compared without the correction for images, with a replaced atom going to the bulk. No run with a guest had spin.", "definitions": "A binding energy is the total energy of the two lone guests' cells, less that of the pair's cell and the perfect one, so it's positive where they attract. It's corrected for each cell's elastic energy with its periodic images, by point dipoles in an anisotropic continuum, from r²SCAN's stresses and stiffness in all three methods. Each guest is on the site that r²SCAN found lowest for it alone, of those listed as tried, and may shift in a pair. Only the lowest place of each sort is given, and another, such as a second kind of void, can lie within 0.03 eV. The host lacks only the atoms that the guests replace. No further vacancy, antisite or third guest takes part, and nothing precipitates, though any of those may lie far lower. Spins are collinear, with no spin–orbit coupling. A relaxation volume is that by which the free crystal would swell, and a moment is that in the atom's own sphere. A guest's neighbours are the host's atoms up to 0.35 Å beyond its nearest. A lone guest's offset of under 0.1 Å from its site may only be left from a shaken start.", "lab_check": "Pairs of a substitutional and an interstitial guest missed our mark against measurements. For O with Ti, V and Ta in Nb, r²SCAN binds too weakly by 0.19, 0.14 and 0.24 eV (27, 25 and 80%), so its mean error is 37% of their mean binding, where the mark was 30%. The signs and the order are right. Those measurements (Lauf and Altstetter, Acta Metall. 27, 1979) rest on a model of trapping in alloys of a few per cent. No other host, and no interstitial but O, was checked.", "known_errors": "The cell's size is probably the largest error. Going from 108 to 256 atoms moved r²SCAN's binding energy of the closest pair by 0.004 eV (2%) for Al–Al in Cu and 0.005 (10%) for Cu–Cu in Al, but by 0.08 (48%) for Ti–O in Al, whose greatest fell by 0.06 (60%). So one of under about 0.1 eV may be the cell's, even where the methods agree. Relaxing at the coarser settings can leave 0.02 eV, which is 20% of a weak binding of 0.1 eV. In five cases, denser meshes moved r²SCAN's by up to 0.024 eV (at most 14% of a case's largest), and the other two methods', with the shared correction, by up to 0.04 (at most 42%). In two, a higher cutoff with harder datasets moved them by up to 0.008 eV (5%). Those tests moved a lone guest's relaxation volume by up to 1.3 Å³ (20%). A harder search with the same potential, from another seed, found no lower pair in 6 of 6 cases. All these tests were in Al or Cu, but for one of the self-consistent mesh in Mo. Halving the smearing moves a binding energy by 0.005 eV on average (5% of a weak one), and by up to 0.025. No second code has repeated these values.", "host's_volume_per_atom_Å³": {"r²SCAN": 13.56, "PBEsol": 13.33, "RPBE": 13.97}, "lone_guests_in_r²SCAN": {"Si": {"site": "in place of Ru", "neighbours_Å": "6 Ru at 2.64, 6 Ru at 2.72", "off_its_site_Å": 0.0, "Bader_charge": 0.34, "relaxation_volume_Å³": -1.0, "principal_elastic_dipoles_eV": [-2.7, -2.7, -0.5]}, "O": {"site": "between the sites", "other_sites_tried_eV_above_it": {"off-centre in a vacancy of Ru": 0.26}, "neighbours_Å": "1 Ru at 1.88, 3 Ru at 1.91", "Bader_charge": -0.96, "relaxation_volume_Å³": 11.0, "principal_elastic_dipoles_eV": [19.2, 19.2, 32.4]}}, "pairs": [{"distance_Å": 1.67, "binding_energy_eV": {"r²SCAN": 1.323, "PBEsol": 1.329, "RPBE": 1.253}, "of_which_the_corrections_eV": {"for_images": -0.032, "to_the_densest_mesh": -0.043}, "r²SCAN": {"shared_neighbours": 0, "change_in_relaxation_volume_Å³": -2.3, "host's_largest_move_Å": 0.16, "Si": {"neighbours_Å": "3 Ru at 2.36", "off_its_site_Å": 0.46, "Bader_charge": 1.23}, "O": {"neighbours_Å": "3 Ru at 1.97", "Bader_charge": -1.27}}}, {"distance_Å": 2.94, "binding_energy_eV": {"r²SCAN": -0.218, "PBEsol": -0.202, "RPBE": -0.2}, "of_which_the_corrections_eV": {"for_images": 0.009, "to_the_densest_mesh": -0.044}, "r²SCAN": {"shared_neighbours": 3, "change_in_relaxation_volume_Å³": 0.2, "host's_largest_move_Å": 0.42, "Si": {"neighbours_Å": "3 Ru at 2.57, 3 Ru at 2.70, 6 Ru at 2.75", "off_its_site_Å": 0.11, "Bader_charge": 0.34}, "O": {"neighbours_Å": "1 Ru at 1.86, 3 Ru at 1.90", "Bader_charge": -0.95}}}, {"distance_Å": 3.19, "binding_energy_eV": {"r²SCAN": -0.024, "PBEsol": -0.025, "RPBE": -0.028}, "of_which_the_corrections_eV": {"for_images": -0.008, "to_the_densest_mesh": -0.023}, "r²SCAN": {"shared_neighbours": 2, "change_in_relaxation_volume_Å³": 0.1, "host's_largest_move_Å": 0.37, "Si": {"neighbours_Å": "1 Ru at 2.59, 1 Ru at 2.62, 1 Ru at 2.64, 2 Ru at 2.65, 1 Ru at 2.66, 1 Ru at 2.71, 1 Ru at 2.73, 1 Ru at 2.74, 1 Ru at 2.75, 1 Ru at 2.77, 1 Ru at 2.79", "off_its_site_Å": 0.08, "Bader_charge": 0.31}, "O": {"neighbours_Å": "1 Ru at 1.88, 2 Ru at 1.91, 1 Ru at 1.92", "Bader_charge": -0.96}}}], "greatest_binding_energy_of_these_eV": {"r²SCAN": 1.323, "PBEsol": 1.329, "RPBE": 1.253}, "the_methods'_agreement": {"the_closest_form": "attracts in r²SCAN, PBEsol and RPBE", "each_method's_lowest_form": "attracts in r²SCAN, PBEsol and RPBE", "methods_that_prefer_another_form_than_r²SCAN's_by_over_0.02_eV": "none"}, "pairing_constant": {"about": "The number of pairs over the product of the lone guests' numbers, all three counted per host atom, in a dilute solution at equilibrium. It's summed over the listed forms that bind, each by its number of orientations, and has no vibrational or magnetic entropy, so it's good only to an order of magnitude at best. It's less sure where a lone guest rattles on its site, as F does in Cu, whose 24 orientations could as well count as one. The guests may not move fast enough to reach it.", "log10_at_100_°C": {"r²SCAN": 17.9, "PBEsol": 17.9, "RPBE": 16.9}, "log10_at_400_°C": {"r²SCAN": 9.9, "PBEsol": 10.0, "RPBE": 9.4}}, "atoms_near_r²SCAN's_lowest_pair_Å": "Si 0.00 0.00 0.00; O 0.00 0.00 -1.67; Ru 1.48 -0.85 -2.67; Ru 0.00 1.70 -2.67; Ru -1.48 -0.85 -2.67; Ru 1.40 -0.81 1.73; Ru 0.00 1.61 1.73; Ru -1.40 -0.81 1.73; Ru -1.38 2.37 -0.45; Ru 1.37 -2.38 -0.45; Ru 2.74 0.01 -0.45; Ru 1.38 2.37 -0.45; Ru -2.74 0.01 -0.45; Ru -1.37 -2.38 -0.45; Ru 0.00 0.00 -4.75; Ru 2.71 1.57 -2.60; Ru -2.71 1.57 -2.60; Ru 0.00 -3.13 -2.60", "doubts": ["Some of these results are doubtful; see the notes after them."], "notes_on_the_results": {"doubts": ["At 3.19 Å, the correction to the densest mesh is over half the size of r²SCAN's binding energy, and a denser one could change it again. The methods share that correction, so their agreement doesn't test it."]}, "run_times": ["a reference's energy against its size, by r²SCAN in VASP (2 atoms): 155 s on 32 vCPUs (AMD EPYC).", "a reference's energy against its size, by PBEsol in VASP (2 atoms): 89 s on 32 vCPUs (AMD EPYC).", "a reference's energy against its size, by RPBE in VASP (2 atoms): 108 s on 32 vCPUs (AMD EPYC).", "a relaxation by r²SCAN at the quick settings, in VASP, 12 runs (96 to 97 atoms): 1,445 to 9,067 s each on 32 vCPUs (AMD EPYC, Intel Xeon).", "the strained host, for its stiffness, by r²SCAN in VASP, 6 runs (2 atoms): 556 to 1,048 s each on 32 vCPUs (AMD EPYC).", "tests of the perfect cell for a distortion and a moment, by r²SCAN in VASP (96 atoms): 9,716 s on 32 vCPUs (AMD EPYC).", "a single point by r²SCAN at the final settings, and on a denser mesh with its density held, in VASP, 7 runs (96 to 97 atoms): 2,837 to 27,608 s each on 32 vCPUs (AMD EPYC, Intel Xeon).", "a search with the learned potential PET-MAD, 6 runs: 31 to 182 s each on 8 vCPUs (AMD EPYC, Intel Xeon).", "a single point by PBEsol at the final settings, in VASP, 6 runs (96 to 97 atoms): 826 to 5,364 s each on 32 vCPUs (AMD EPYC, Intel Xeon).", "a single point by RPBE at the final settings, in VASP, 6 runs (96 to 97 atoms): 623 to 6,234 s each on 32 vCPUs (AMD EPYC, Intel Xeon)."]}